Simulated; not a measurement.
{"formula": "Pr(HCO2)3", "space_group": "R3m", "property": "large polarons", "method": {"name": "r²SCAN, by Fröhlich's model and Feynman's solution of it, from the band masses, the Born charges and the vibrations at Γ", "program": "our DFT code", "known_error": "In our tests on six simple semiconductors and halides, the electrons' coupling lay within 20% of the value that follows from measurements in five (listed by Devreese, arXiv:cond-mat/0004497) and was half of it in CuCl (whose measured phonon we took from memory), and holes, edges of d or f bands and compounds of Pb, Bi or Po weren't tested; none of those tests used our PAW files with 4f in the core."}, "notes": ["With 4f held in the core, the band edges are those of the other electrons, and the real crystal may have a 4f level between them.", "Masses are in electron masses, at the polar phonons' energy from each band edge, and α is the Fröhlich coupling. The model leaves out short-range forces, which can trap a carrier whatever its α.", "Here k is in the reciprocal vectors of the cell that is given.", "The remaining notes are on the crystal's structure and ground state.", "Pr is calculated as trivalent, with its 4f electrons held in the core, so their moment and levels are left out. Its PAW file is pslibrary's, regenerated with an added f projector that was set by agreement with VASP.", "Pr's filled 4f level can really lie above the anions' bands, and narrow the gap greatly.", "The gap in r²SCAN is usually too narrow, unless a real 4f level lies inside it."], "caution": "Some of these results are doubtful; see the notes after them.", "values": {"electron_frohlich_coupling": 3.83, "electron_polaron_binding_meV": 205, "electron_polaron_mass_m_e": 3.2, "hole_frohlich_coupling": 8.9, "hole_polaron_binding_meV": null, "hole_polaron_mass_m_e": null, "mean_longitudinal_polar_phonon_meV": 51}, "structure": {"cell": {"a": 10.645, "c": 4.115}, "sites": [["Pr", "3a", 0, 0, 0], ["H", "9b", 0.1613, 0.8387, 0.4599], ["C", "9b", 0.1803, 0.8197, 0.207], ["O", "9b", 0.1345, 0.8655, 0.9827], ["O", "9b", 0.2483, 0.7517, 0.1633]], "relaxed_in": "r²SCAN", "starting_structure": "a measured one from the Crystallography Open Database"}, "ground_state": {"method": "r²SCAN", "program": "our DFT code", "energy_above_hull_meV_per_atom": 120, "magnetic_order_without_4f_moments": "none"}, "notes_on_the_results": {"notes": ["ε∞ is 2.91 and ε₀ is 6.71, and 1/ε∞ − 1/ε₀, as a mean over directions, is 0.193. The longitudinal polar modes that screen most lie between 30 and 206 meV. One mean stands for them only roughly.", "Electrons, at the zone-boundary point k = (0, 1, 0.5): the conductivity mass is 1.3, and α uses ⟨√m⟩² = 1.3, over 2 bands. Summed over the polar modes, α is 3.83, and with a mean phonon of 51 meV the length √(ħ/2mω) is 7.6 Å. The polaron is bound by 205 meV, and its mass is 3.2. The bands' mixing, which is left out, would make the polaron heavier.", "Holes, at a point near k = (0.28, 0.44, 0.5): the conductivity mass is 2.4, and α uses ⟨√m⟩² = 6.9, over 2 bands. Summed over the polar modes, α is 8.90, and with a mean phonon of 53 meV the length √(ħ/2mω) is 3.2 Å. The polaron is bound by 597 meV, and its mass is 4400. With the band's anisotropy, the coupling is taken to add to the polaron's mass as α = 18.08 would in a round band. The bands' mixing, which is left out, would make the polaron heavier. By direction and band, the masses run from about 0.77 to 120 or more, so one mass stands for them only roughly. The polaron's binding and mass count as no value, since so strongly coupled a carrier may well trap itself and hop, which a large polaron's model doesn't describe."]}, "run_times": {"this_property": ["Our DFT code, r²SCAN DFPT Γ-point phonons, permittivity and Born charges with their ground state (13 atoms, 112 k-points): 2.4 min on 16 vCPUs (AMD EPYC).", "Our DFT code, r²SCAN single point with band energies, 2 runs (13 atoms, 112 k-points): 5 s (bands at 1 k-point) and 12 s (bands at 56 k-points) on 4 vCPUs (AMD EPYC).", "Our DFT code, r²SCAN single point with band energies (13 atoms, 112 k-points, bands at 197 k-points): 9 s on 16 vCPUs (AMD EPYC).", "Together these used 42 vCPU-minutes."]}}